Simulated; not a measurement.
{"formula": "ScMg2Cu", "space_group": "I4/mmm", "property": "electric field gradients and quadrupole couplings", "method": {"name": "r²SCAN", "program": "dft", "known_error": "In our tests on 74 crystals, 83 quadrupole couplings of various elements lay typically 10% from the measured ones, and within 25% four times in five, though small ones can be far off."}, "notes": ["The gradients are for atoms at rest. Vzz is the tensor's principal value of largest size. A coupling is the size of eQVzz/h, for the isotope's tabulated quadrupole moment Q (Stone, IAEA, INDC(NDS)-0833, 2021). A site's number counts its element's sites in the structure's order."], "caution": "Some of these results are doubtful; see the notes after them.", "values": {"sites": {"Sc": {"Vzz_1e21_V_per_m2": 0.47, "asymmetry": 0.0, "isotope": "45Sc", "quadrupole_coupling_size_MHz": 2.52, "highest_NQR_line_MHz": 0.54}, "Mg1": {"Vzz_1e21_V_per_m2": 0.78, "asymmetry": 0.47, "isotope": "25Mg", "quadrupole_coupling_size_MHz": 3.76, "highest_NQR_line_MHz": 1.08}, "Mg2": {"Vzz_1e21_V_per_m2": 0.4, "asymmetry": 0.0, "isotope": "25Mg", "quadrupole_coupling_size_MHz": 1.94, "highest_NQR_line_MHz": 0.581}, "Cu": {"Vzz_1e21_V_per_m2": 0.37, "asymmetry": 0.0, "Vzz_axis": "along c", "isotope": "63Cu", "quadrupole_coupling_size_MHz": 1.97, "highest_NQR_line_MHz": 0.986}}}, "structure": {"cell": {"a": 4.473, "c": 15.62}, "sites": [["Sc", "4e", 0, 0, 0.1515], ["Mg", "4c", 0, 0.5, 0], ["Mg", "4e", 0, 0, 0.3532], ["Cu", "4d", 0, 0.5, 0.25]], "relaxed_in": "r²SCAN", "starting_structure": "a calculated one from the Alexandria database"}, "ground_state": {"method": "r²SCAN", "program": "dft", "energy_above_hull_meV_per_atom": 17, "magnetic_order": "none"}, "notes_on_the_results": {"notes": ["By Löwdin's projections, Cu's d orbitals hold 9.75 electrons, and dxy + dx²−y² − (dxz + dyz)/2 − dz² is 0.00, with z along the axis of Vzz. These counts move charge from anions to cations, so they compare only between sites with like neighbours, and to about 0.03 electron. A positive imbalance makes Vzz more positive, but uneven p orbitals, which aren't counted, often outweigh it.", "At Sc, Mg1 and Mg2, a coarser mesh of k-points may change the gradient by up to a quarter, or by 0.04 × 10²¹ V/m² where it is small."]}, "run_times": {"this_property": ["r²SCAN single point with electric field gradients (8 atoms, 2,700 k-points): 13 s on 16 vCPUs (AMD EPYC).", "r²SCAN single point with electric field gradients (8 atoms, 1,200 k-points): 19 s on 4 vCPUs (AMD EPYC).", "r²SCAN single point (8 atoms, 576 k-points): 16 s on 4 vCPUs (AMD EPYC).", "Together these used 5.8 vCPU-minutes."]}}